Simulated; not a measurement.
{"formula": "NaSmSe2", "space_group": "R-3m", "property": "point defect", "of": {"defect": "interstitial Sm"}, "method": {"name": "HSE06 supercell at one k-point, with the atoms held where r²SCAN+rVV10 left them after a search in PBEsol, and corrected for its size, with the 4f electrons of Sm held in the core, as many as Sm³⁺ has", "program": "VASP 6.6.1, with our DFT code for the band gap and the permittivities, and pydefect 0.10.1 for the correction", "known_error": "This sort of defect wasn't checked systematically, but donors' levels deeper than 0.1 eV were 0.3 eV from measured ones on average, and anion vacancies' 0.5 eV; any level at which the 4f shell of Sm gains or loses an electron is missing, and so is any charge that needs one."}, "notes": ["Charges from +3 to +1 were calculated, in a supercell of 48 atoms whose images lie 11.1 Å apart. There, at one mean-value k-point, away from Γ, VASP relaxed eight defect structures with PBEsol, and then, with r²SCAN+rVV10, the best at each charge that the defect held. A relaxation stops, often at its first step in the second functional, once it is predicted to gain under 4 meV more in the first or 8 meV in the second, and that gain is counted. One that runs out of steps may have up to 50 meV left. The size correction (after Kumagai and Oba) uses a static permittivity of 9.2 to 16.2 by axis.", "The remaining notes are on the crystal's structure and ground state.", "Sm is calculated as trivalent, with its 4f electrons held in the core, so their moment and levels are left out. Its PAW file is pslibrary's, regenerated with an added f projector that was set by agreement with VASP.", "Sm's empty 4f level may really lie below the conduction band, and narrow the gap.", "The gap in r²SCAN+rVV10 is usually too narrow, unless a real 4f level lies inside it."], "caution": "Some of these results are doubtful; see the notes after them.", "values": {"host_band_gap_eV": 2.54, "stable_charges": [3, 2, 1, 0], "further_charges_may_be_stable": true, "transition_levels": [{"charges": "+3/+2", "above_valence_band_eV": 1.94, "below_conduction_band_eV": 0.6}, {"charges": "+2/+1", "above_valence_band_eV": null, "below_conduction_band_eV": null}, {"charges": "+1/0", "above_valence_band_eV": null, "below_conduction_band_eV": null}]}, "structure": {"cell": {"a": 4.191, "c": 20.617}, "sites": [["Na", "3a", 0, 0, 0], ["Sm", "3b", 0, 0, 0.5], ["Se", "6c", 0, 0, 0.2458]], "relaxed_in": "r²SCAN+rVV10", "starting_structure": "a calculated one from the Materials Project"}, "ground_state": {"method": "r²SCAN+rVV10", "program": "our DFT code", "energy_above_hull_meV_per_atom": 0, "magnetic_order_without_4f_moments": "none"}, "notes_on_the_results": {"notes": ["VASP then ran HSE06 on three of the defect's structures and on the perfect cell, with the atoms held. Those are the states that were stable in r²SCAN or might become so, and the hybrid hasn't tested any other charge. The valence-band top is the perfect cell's highest level, moved by r²SCAN's step from its k-point to the true top, and the gap of 2.5 eV is HSE06's by our DFT code. The 4f electrons of Sm are held in the core, so any band edge, level or trapping that they would bring is left out.", "A carrier is widely spread in the hybrid. In so small a cell its exchange with itself and the size correction then make its level too deep, so that isn't settled.", "As the Fermi level rises through the gap, the defect's charge goes from +3 to +2, then +1, then 0. (+3/+2) lies 1.94 eV above the valence-band top and 0.60 eV below the conduction-band bottom. (+2/+1) isn't settled, and came out 2.25 eV above the valence-band top and 0.29 eV below the conduction-band bottom. (+1/0) is shallow: no supercell had that charge, and a hydrogen-like model with a calculated band mass of 0.47 free-electron masses binds it by roughly 0.036 eV. No negative state was found to be stable in the gap.", "Counting from the valence-band top, the study from r²SCAN+rVV10's energies, in the same gap, has (+3/+2) at 2.15 eV; (+2/+1) at 2.49 eV; (+1/0) shallow, about 0.036 eV from the conduction-band bottom by a hydrogen-like model.", "At a charge of +3, it has 6 Se at 2.84 to 3.17 Å and 1 Na at 2.85 Å, and one Na atom has moved 2.6 Å away from it. At a charge of +2, with one unpaired electron and 74% of the atoms' spin on two Sm, it has 4 Se at 2.69 to 2.75 Å and 3 Na at 3.18 to 3.21 Å, and 3 Na atoms have moved 0.7 to 0.8 Å away from it. At a charge of +1, it has 4 Se at 2.69 to 2.77 Å and 3 Na at 3.16 to 3.22 Å, and 3 Na atoms have moved 0.6 to 0.8 Å away from it.", "At a charge of +1 a carrier has a wide orbital, which in so small a cell gains up to 0.10 eV too much by exchange with itself, so it may be bound that much less.", "No run was made at a charge of 0, so a deeper state there isn't ruled out. No run was made at a negative charge, since the search stops where PBEsol shows no level of the defect's own for more electrons, so such a state isn't ruled out.", "Each charge's spin was chosen at a k-point that splits degenerate levels, and in PBEsol unless another came close there, so a higher one may be the true one. Only its likeliest places were calculated, so a lower one may have been missed. At a charge of +3 it has pushed one Na so far that it may have taken that atom's site, and left that atom as the interstitial. The two may then cost less apart. Only the nearest neighbours are listed, so longer bonds may be left out.", "HSE06 often makes so wide a gap too narrow, by a few tenths of an eV or, in the widest, by over 2 eV, so levels may lie further from one edge or both than is given, and one just inside the true gap may be missed.", "The remaining notes are on the crystal's structure and ground state.", "An estimate puts this formula's other structure higher. It rests on a stored DFT result in VASP's r²SCAN+rVV10, shifted by a fit to the scale of our DFT code's r²SCAN+rVV10. Only the shift depends on a structure that a learned potential relaxed."]}, "run_times": {"this_property": ["Our DFT code, r²SCAN single point, 2 runs (4 atoms): 6 s (108 k-points) and 8 s (392 k-points) on 4 vCPUs (AMD EPYC).", "Our DFT code, r²SCAN single point with band energies, 3 runs (4 atoms): from 5 s (196 k-points, bands at 4 k-points) to 9 s (108 k-points, bands at 68 k-points) on 4 vCPUs (AMD EPYC), summing to 20 s.", "Our DFT code, HSE06 single point with band energies (4 atoms, 108 k-points, bands at 1 k-point): 18 s on 16 vCPUs (AMD EPYC).", "Our DFT code, r²SCAN DFPT Γ-point phonons, permittivity and Born charges with their ground state (4 atoms, 196 k-points, 256-point k-mesh for the field's response in a reduced basis, 1,944-point k-mesh for the sum of the electric susceptibility): 4.8 min on 4 vCPUs (AMD EPYC).", "pydefect, finite-size charge corrections, 14 runs: 2 to 3 s each on 4 vCPUs (AMD EPYC), summing to 31 s.", "Its runs, timed or not, include those on the perfect crystal, and the semilocal search for the defect's structures."]}}